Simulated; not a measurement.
{"formula": "C6H16Cl2N2Pd", "space_group": "Cc", "property": "relaxed structure and formation energy", "method": {"name": "r²SCAN+rVV10", "program": "dft", "known_error": "On molecular and organic crystals with hydrogen in our tests, none with a Hubbard U, it put 14 formation energies 0.1 eV per atom below their measured enthalpies, and made volumes 5% too small, on average. Its competing phases and elements may have used any of our builds. Put on one zero, their energies agreed within 0.13 meV per atom in nine of ten, but about one magnetic run in fifty ended in another state."}, "notes": ["The hull is built from a list of measured and predicted phases of these elements, in the same method. Most of those were relaxed by a learned potential and then loosely by DFT, which in a few left the potential's cell as it was.", "In our tests the cohesive energies of 22 transition metals missed by 0.4 eV per atom on average, and a compound carries its elements' errors in proportion.", "The formation energy leaves out zero-point energy, which matters with so much hydrogen.", "The cohesive energy is relative to free atoms, and not to free molecules.", "An organic compound can lie far above the hull and still keep, since its bonds change only over high barriers.", "The groups are judged by their atoms' distances, and leave out bonds to metals.", "A label such as N1 counts that element's sites, in the structure's order.", "The formation energy is relative to N₂ molecules, H₂ molecules, fcc Pd (ferromagnetic in r²SCAN+rVV10, unlike the real metal; the moments lower that metal by about 10 meV per Pd atom), graphite and Cl₂ molecules.", "Our list of phases has no other structure of this formula, so none was compared.", "In a crystal of molecules, the gap in r²SCAN+rVV10 was typically 35 to 45% narrower than by G₀W₀ in our tests."], "structure": {"cell": {"a": 15.931, "b": 5.856, "c": 11.736, "beta": 114.75}, "sites": [["N", "4a", 0, 0.0191, 0], ["N", "4a", 0.1847, 0.1516, 0.1422], ["H", "4a", 0.0162, 0.2659, 0.877], ["H", "4a", 0.0547, 0.2312, 0.419], ["H", "4a", 0.0898, 0.2529, 0.5833], ["H", "4a", 0.1479, 0.122, 0.9488], ["H", "4a", 0.1976, 0.1318, 0.7607], ["H", "4a", 0.2031, 0.4482, 0.0535], ["H", "4a", 0.2199, 0.1006, 0.5392], ["H", "4a", 0.2527, 0.1231, 0.3385], ["H", "4a", 0.2616, 0.4485, 0.2206], ["H", "4a", 0.3022, 0.0416, 0.7532], ["H", "4a", 0.3042, 0.2784, 0.1298], ["H", "4a", 0.3666, 0.4797, 0.9932], ["H", "4a", 0.4054, 0.25, 0.927], ["H", "4a", 0.4071, 0.2399, 0.3831], ["H", "4a", 0.4379, 0.4613, 0.3022], ["H", "4a", 0.4506, 0.2819, 0.0926], ["Pd", "4a", 0.0598, 0.2459, 0.1473], ["C", "4a", 0.0766, 0.1332, 0.5062], ["C", "4a", 0.1607, 0.0074, 0.0277], ["C", "4a", 0.2377, 0.0159, 0.2564], ["C", "4a", 0.2421, 0.3456, 0.1362], ["C", "4a", 0.4255, 0.3739, 0.0039], ["C", "4a", 0.4633, 0.3451, 0.3828], ["Cl", "4a", 0.1352, 0.4985, 0.3102], ["Cl", "4a", 0.4184, 0.1626, 0.6492]], "relaxed_in": "r²SCAN+rVV10", "before_relaxation": {"source": "a measured one from the Crystallography Open Database", "space_group": "Cc", "cell": {"a": 15.98, "b": 5.937, "c": 11.795, "beta": 113.84}, "sites": [["N", "4a", 0, 0.0232, 0], ["N", "4a", 0.1821, 0.1502, 0.1388], ["H", "4a", 0.0111, 0.248, 0.8772], ["H", "4a", 0.0569, 0.2127, 0.4246], ["H", "4a", 0.0892, 0.241, 0.5715], ["H", "4a", 0.1482, 0.1037, 0.9522], ["H", "4a", 0.1971, 0.1121, 0.7556], ["H", "4a", 0.2067, 0.4257, 0.0559], ["H", "4a", 0.2111, 0.0947, 0.5361], ["H", "4a", 0.249, 0.111, 0.3248], ["H", "4a", 0.2538, 0.4372, 0.204], ["H", "4a", 0.2908, 0.0386, 0.7474], ["H", "4a", 0.2966, 0.2805, 0.1306], ["H", "4a", 0.3743, 0.4709, 0.999], ["H", "4a", 0.408, 0.2686, 0.9381], ["H", "4a", 0.4125, 0.2504, 0.3822], ["H", "4a", 0.4398, 0.4501, 0.3125], ["H", "4a", 0.4498, 0.2976, 0.0856], ["Pd", "4a", 0.0589, 0.2453, 0.1438], ["C", "4a", 0.0757, 0.1297, 0.5039], ["C", "4a", 0.1592, 0.0066, 0.0251], ["C", "4a", 0.2342, 0.0163, 0.2511], ["C", "4a", 0.2396, 0.3392, 0.1317], ["C", "4a", 0.4269, 0.3779, 0.0062], ["C", "4a", 0.4627, 0.3463, 0.3831], ["Cl", "4a", 0.1323, 0.4933, 0.3038], ["Cl", "4a", 0.4195, 0.1617, 0.6459]]}}, "values": {"formation_energy_eV_per_atom": -0.253, "energy_above_hull_meV_per_atom": 156, "cohesive_energy_eV_per_atom": 3.97, "band_gap_eV": 2.67, "gap_is_direct": false, "least_direct_gap_eV": 2.73, "density_g_per_cm3": 1.96, "volume_Å3_per_atom": 9.21, "magnetic_order": "none", "covalent_groups_of_non_metals_per_formula_unit": {"C6H16N2": 1}, "dimensions_of_bonding": 0, "is_polar": true, "nearest_neighbours_Å": {"H–C": 1.09, "N–C": 1.48, "N–Pd": 2.07, "Pd–Cl": 2.32}, "neighbours": {"N1 and N2": "3 C at 1.48 to 1.49 Å and 1 Pd at 2.07 to 2.09 Å", "H1, H2, H3, H4, H5, H6, H7, H8, H9, H10, H11, H12, H13, H14, H15 and H16": "1 C at 1.09 to 1.10 Å", "Pd": "2 N at 2.07 and 2.09 Å (85° apart) and 2 Cl at 2.32 Å [PdN₂Cl₂ square, angles 85 to 93°]", "C1 and C2": "2 H at 1.09 to 1.10 Å (108° apart), 1 N at 1.49 Å and 1 C at 1.50 Å (N–C–C 110°)", "C3, C4, C5 and C6": "3 H at 1.09 to 1.10 Å and 1 N at 1.48 Å", "Cl1 and Cl2": "1 Pd at 2.32 Å"}, "lowest_mixture_of_other_formulas": [{"formula": "NH4Cl", "space_group": "P-43m", "share_of_atoms": 0.444, "formation_energy_eV_per_atom": -0.706, "structure_is_from": "the Materials Project"}, {"formula": "CH4", "space_group": "I-43m", "share_of_atoms": 0.37, "formation_energy_eV_per_atom": -0.258, "structure_is_from": "the Materials Project"}, {"formula": "C", "share_of_atoms": 0.148}, {"formula": "Pd", "share_of_atoms": 0.037}], "energy_above_that_mixture_meV_per_atom": 156}, "measured": ["Measured at 100 K: a = 15.980 Å, b = 5.937 Å, c = 11.795 Å and β = 113.84° (Boyle et al., Acta Crystallographica E, 2003; COD 2203031). The relaxed volume is 2.9% smaller. In the measured cell, the relaxed fractional coordinates put every atom but H within 0.07 Å of its measured place, and every H within 0.19 Å. A measured place of H is often rough, above all where it was found with X-rays, which hardly see H and put it too near the atom that it is bonded to.", "Measured: volume 9.48 Å³/atom (100 K, diffraction)."], "notes_on_the_results": {"notes": ["DFT reaches this structure both by itself and after a learned potential has taken the relaxation's first steps. No distortion of lower symmetry was looked for, except any that an order of spins or orbitals brings, so the crystal may be unstable against one.", "The strongest bonds, judged by their lengths, form separate PdC₆N₂H₁₆Cl₂ groups, and the shortest contact between those is H–H at 2.35 Å. Between atoms other than H it is C–C at 3.50 Å.", "The relaxed crystal is itself among the listed phases, and the Materials Project or the COD lists a sample in its space group.", "No moments survive from a start with parallel spins.", "The band gap is indirect, from Γ to the zone-boundary point k = (1, 0, 0). The least direct gap lies at the zone-boundary point k = (0.5, 0.5, 0). Here k is in the reciprocal axes of the conventional cell."]}, "run_times": {"relaxation_and_ground_state": ["The learned potential PET-MAD, first guess at the structure, which DFT may not use (54 atoms): 32 s on 4 vCPUs (AMD EPYC).", "r²SCAN+rVV10 single point, 2 runs (54 atoms, 24 k-points, spin-polarised): 29 to 36 s each on 16 vCPUs (Intel Xeon).", "r²SCAN+rVV10 relaxation, 4 runs (54 atoms): from 18 s (16 k-points, 6 steps) to 46 s (24 k-points, 9 steps) on 16 vCPUs (Intel Xeon), summing to 2.1 min.", "r²SCAN+rVV10 single point with band energies, 2 runs (54 atoms, 24 k-points): 37 s (bands at 64 k-points) and 70 s (bands at 61 k-points) on 16 vCPUs (Intel Xeon).", "Together these used 82 vCPU-minutes."]}}